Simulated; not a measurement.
{"formula": "Ga2Te5", "space_group": "Cmc2_1", "property": "point defect", "of": {"defect": "F on Te's site", "site": ["Te", "4a", 0, 0.1442, 0.5707]}, "method": {"name": "r²SCAN+rVV10 supercell at one k-point, searched from several starting structures in PBEsol, corrected for its size, and set against HSE06's band edges", "program": "VASP 6.6.1, with our DFT code for the band edges and the permittivity, and pydefect 0.10.1 for the correction"}, "notes": ["F₂ is taken as no richer than at 1000 K and 1 bar, and all else is at 0 K.", "Only the nearest neighbours are listed, so longer bonds may be left out.", "The remaining notes are on the crystal's structure and ground state.", "Without spin–orbit coupling, a narrow gap in r²SCAN+rVV10 of a compound of Sb, Te, Hg or Tl can be too wide as well as too narrow."], "caution": "The crystal's structure or ground state is in some doubt; see the notes after the results.", "structure": {"cell": {"a": 4.163, "b": 16.073, "c": 13.551}, "sites": [["Ga", "4a", 0, 0.0042, 0], ["Ga", "4a", 0, 0.3868, 0.343], ["Te", "4a", 0, 0.014, 0.802], ["Te", "4a", 0, 0.1442, 0.5707], ["Te", "4a", 0, 0.239, 0.2692], ["Te", "4a", 0, 0.3083, 0.9193], ["Te", "4a", 0, 0.3969, 0.5416]], "relaxed_in": "r²SCAN+rVV10", "starting_structure": "a guess, made by putting other elements into another crystal's structure, and relaxing or resizing it with learned potentials"}, "values": {"host_band_gap_eV": 1.24, "stable_charges": [1, -1], "transition_levels": [{"charges": "+1/-1", "above_valence_band_eV": 0.73, "below_conduction_band_eV": 0.51}], "formation_energy_with_fermi_level_at_valence_band_top_eV": {"+1": 0.53, "0": 1.41, "-1": 1.98}, "formation_energy_with_fermi_level_in_mid_gap_eV": 1.15, "growth_for_these_energies": {"favours_the_defect": "most", "chemical_potentials_from_elements_at_0_K_eV": {"F": -3.62, "Te": -0.03}, "in_equilibrium_with": ["solid Ga₂Te₃ from the Materials Project", "solid GaF₃ from the Materials Project"]}}, "ground_state": {"method": "r²SCAN+rVV10", "program": "our DFT code", "energy_above_hull_meV_per_atom": 8, "magnetic_order": "none"}, "notes_on_the_results": {"notes": ["Charges from +1 to −1 were calculated, in a supercell of 56 atoms whose images lie 10.2 Å apart. There, at one mean-value k-point, away from Γ, VASP relaxed 13 defect structures with PBEsol, and then, with r²SCAN+rVV10, the best at each charge that the defect held. A relaxation stops, often at its first step in the second functional, once it is predicted to gain under 4 meV more in the first or 8 meV in the second, and that gain is counted. One that runs out of steps may have up to 50 meV left. The size correction (after Kumagai and Oba) uses a static permittivity of 13 to 92 by axis. Of three sites it is on the one that is lowest at a charge of +1, by 0.09 and 0.63 eV in PBEsol. Its other charges were started only there, and on another site its levels may differ. Of the five sites that Te has, only three were calculated.", "Aligned by the mean electrostatic potential, HSE06's valence-band top lies 0.12 eV below r²SCAN+rVV10's, and its conduction-band bottom 0.18 eV above r²SCAN+rVV10's, whose gap is 0.94 eV with the supercell's settings. These values leave out spin–orbit coupling, which narrows the ground state's gap by 0.06 eV. Unless it is said below, a deep level stays put while those edges move, so its depth changes by that edge's shift.", "The level (+1/−1) takes more than one electron at once (negative U), and there the charge 0 lies 0.15 eV higher.", "At a charge of +1, it has 1 Ga at 1.81 Å and 2 Te at 3.06 Å, where Te had 1 Ga at 2.57 Å and 2 Te at 3.02 Å, and lies 0.8 Å off the site. At a charge of −1, it has 1 Ga at 1.85 Å, where Te had 1 Ga at 2.57 Å and 2 Te at 3.02 Å (of which 2 Te are now 3.42 to 3.54 Å away), and lies 1.0 Å off the site, and one Ga atom has moved 0.9 Å towards the defect's site.", "At a charge of 0 the defect can capture an electron from the conduction-band bottom, which frees 0.66 eV. Its luminescence isn't settled, since with the atoms held the charge of −1 didn't stay on the defect, so these numbers are only for information. The atoms then move, by 12.2 amu^½ Å in mass-weighted distance, and give 0.56 eV to phonons, so the emission peaks at 0.10 eV. Of that relaxation, 0.05 eV is the correction for the cell's size, mostly for the ions' polarisation beyond it. The motion and its forces are only those within the cell. By the forces that set off that motion, the phonons' mean energy is 10 meV, and so the Huang–Rhys factor is 56. That makes the band 0.18 eV wide at half its height in the cold, and 0.40 eV at 300 K. The two states' parabolas cross 0.00 eV up, which is the classical barrier to capture without light. Any error in HSE06's gap passes into these energies. This capture is at the level (0/−1), 0.57 eV above the valence-band top and 0.66 eV below the conduction-band bottom. That isn't among the levels above, since the state at a charge of 0 misses being stable by 0.15 eV where it comes nearest. In that state, with one unpaired electron and 68% of the atoms' spin on two Te, it has 1 Ga at 1.80 Å and 1 Te at 3.11 Å, where Te had 1 Ga at 2.57 Å and 2 Te at 3.02 Å (of which 1 Te is now 3.36 Å away), and lies 0.9 Å off the site.", "The remaining notes are on the crystal's structure and ground state.", "The crystal lies 8 meV per atom above another structure of this formula, one from the Materials Project in space group I4/m."], "on_the_method": {"known_error": "Twenty donors' levels were 0.15 eV from measured ones on average, but the seven deeper than 0.1 eV were 0.4 off and the worst 1.4; formation energies were 0.5 eV off for Schottky and Frenkel pairs, nearly all in halides, and a like calculation of neutral oxygen vacancies was 0.8 eV off."}}, "run_times": {"this_property": ["Our DFT code, r²SCAN single point, 2 runs (14 atoms): 18 s (24 k-points) and 36 s (96 k-points) on 4 vCPUs (AMD EPYC).", "Our DFT code, r²SCAN single point with band energies, 2 runs (14 atoms, 24 k-points): 16 s (bands at 34 k-points) and 19 s (bands at 52 k-points) on 16 vCPUs (AMD EPYC).", "Our DFT code, HSE06 single point with band energies (14 atoms, 40 k-points, bands at 5 k-points): 3.9 min on 32 vCPUs (AMD EPYC).", "Our DFT code, r²SCAN single point with band energies (14 atoms, 81 k-points, bands at 4 k-points): 33 s on 4 vCPUs (AMD EPYC).", "Our DFT code, r²SCAN DFPT Γ-point phonons, permittivity and Born charges with their ground state (14 atoms, 81 k-points, 144-point k-mesh for the density and further k-points of its own for the field's response): 4.2 min on 16 vCPUs (AMD EPYC).", "pydefect, finite-size charge corrections, 14 runs: 2 to 4 s each on 4 vCPUs, summing to 47 s.", "Its runs, timed or not, include those on the perfect crystal, and any on an element, but not those behind its hull of competing phases."]}}